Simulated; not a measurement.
{"formula": "Mo2Zn9Ga3", "space_group": "P-3m1", "property": "electric field gradients and quadrupole couplings", "method": {"name": "r²SCAN", "program": "dft", "known_error": "In our tests on 74 crystals, 83 quadrupole couplings of various elements lay typically 10% from the measured ones, and within 25% four times in five, though small ones can be far off."}, "notes": ["The gradients are for atoms at rest. Vzz is the tensor's principal value of largest size. A coupling is the size of eQVzz/h, for the isotope's tabulated quadrupole moment Q (Stone, IAEA, INDC(NDS)-0833, 2021). A site's number counts its element's sites in the structure's order."], "caution": "Some of these results are doubtful; see the notes after them.", "values": {"sites": {"Mo": {"Vzz_1e21_V_per_m2": null}, "Zn1": {"Vzz_1e21_V_per_m2": -9.45, "asymmetry": 0.57, "isotope": "67Zn", "quadrupole_coupling_size_MHz": 27.9, "highest_NQR_line_MHz": 7.92}, "Zn2": {"Vzz_1e21_V_per_m2": -9.08, "asymmetry": 0.17, "isotope": "67Zn", "quadrupole_coupling_size_MHz": 26.8, "highest_NQR_line_MHz": 7.99}, "Ga": {"Vzz_1e21_V_per_m2": -15.7, "asymmetry": 0.25, "Vzz_axis": "towards a neighbouring Mo", "isotope": "69Ga", "quadrupole_coupling_size_MHz": 65.1, "highest_NQR_line_MHz": 32.9}}}, "structure": {"cell": {"a": 5.421, "c": 8.686}, "sites": [["Mo", "2d", "1/3", "2/3", 0.2606], ["Zn", "3e", 0.5, 0, 0], ["Zn", "6i", 0.1598, 0.8402, 0.7586], ["Ga", "3f", 0.5, 0, 0.5]], "relaxed_in": "r²SCAN", "starting_structure": "a calculated one from the Materials Project"}, "ground_state": {"method": "r²SCAN", "program": "dft", "energy_above_hull_meV_per_atom": 0, "magnetic_order": "none"}, "notes_on_the_results": {"notes": ["In 10²¹ V/m², Vzz comes out as −0.11 (asymmetry 0.00) at Mo. That isn't given as a value, since it changes much with the k-points.", "By Löwdin's projections, Ga's p orbital along the axis of Vzz holds 1.04 electrons, and the two across it 0.73 each on average. These counts move charge from anions to cations, so they compare only between sites with like neighbours, and to about 0.03 electron. In our tests such counts followed large changes of a gradient, but not always those of about 10%.", "At Zn1 and Zn2, a coarser mesh of k-points may change the gradient by up to a quarter, or by 0.04 × 10²¹ V/m² where it is small."]}, "run_times": {"this_property": ["r²SCAN single point with electric field gradients (14 atoms, 972 k-points): 21 s on 16 vCPUs (AMD EPYC).", "r²SCAN single point with electric field gradients (14 atoms, 450 k-points): 33 s on 4 vCPUs (AMD EPYC).", "r²SCAN single point (14 atoms, 450 k-points): 53 s on 4 vCPUs (AMD EPYC).", "Together these used 11 vCPU-minutes."]}}